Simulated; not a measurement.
{"formula": "NH4Cl", "space_group": "P-43m", "property": "relaxed structure and ground state", "method": {"name": "r²SCAN", "program": "VASP 6.6.1", "in_general": "The crystal is relaxed with density functional theory in VASP, a plane-wave PAW code, using r²SCAN, a meta-GGA functional, with spin. DFT starts from a learned potential's guess (PET-MAD or PET-OMat) where that lies near the starting structure, and from the starting structure too where the guess goes far. A few collinear magnetic orders are tried wherever a moment survives, and the relaxation keeps the starting symmetry unless such an order lowers it. All this is at 0 K, for perfectly ordered crystals, without zero-point energy, spin–orbit coupling, a Hubbard U or long-range dispersion forces. VASP gives the energies, forces and stresses, and our own optimiser moves the atoms and the cell, with the stress corrected for the finite cutoff.", "caveats": ["At room temperature it is cubic, with its NH₄ ions in two orientations at random. This is the cubic form that it takes when cold, in which they all have the same."]}, "structure": {"cell": {"a": 3.829}, "sites": [["N", "1a", 0, 0, 0], ["H", "4e", 0.1557, 0.1557, 0.1557], ["Cl", "1b", 0.5, 0.5, 0.5]], "relaxed_in": "r²SCAN", "starting_structure": "a calculated one from the Materials Project", "before_relaxation": {"space_group": "P-43m", "cell": {"a": 3.809}, "sites": [["N", "1a", 0, 0, 0], ["H", "4e", 0.1567, 0.1567, 0.1567], ["Cl", "1b", 0.5, 0.5, 0.5]]}}, "values": {"volume_Å3_per_atom": 9.35, "density_g_per_cm3": 1.58, "formation_energy_eV_per_atom": -0.66, "cohesive_energy_eV_per_atom": 3.22, "band_gap_eV": 5.74, "least_direct_gap_eV": 5.74, "magnetic_order": "none"}, "notes_on_the_results": {"notes": ["Relaxed NH₄Cl: space group P-43m, 6 atoms in the primitive cell, 9.35 Å³ per atom, 1.58 g/cm³", "Neighbours: N has 4 H at 1.03 Å. H has 1 N at 1.03 Å, and faces 1 Cl at 2.28 Å (N–H···Cl 180°). Cl has 4 H at 2.28 Å.", "The strongest bonds, judged by their lengths, form separate NH₄ groups and single Cl atoms, and the shortest contact between those is H–Cl at 2.28 Å. Between atoms other than H it is N–Cl at 3.32 Å.", "Formation energy: −0.660 eV per atom, from N₂ molecules, H₂ molecules and Cl₂ molecules.", "Magnetism: no moments survive from a start with parallel spins.", "Band gap (r²SCAN): 5.74 eV, direct, at Γ."]}, "run_times": {"this_calculation": ["VASP, r²SCAN single point (6 atoms, 5×5×5 k-mesh, spin-polarised, light settings): 17 s on 4 vCPUs (Intel Xeon).", "The learned potential PET-OMat, finite-difference Hessian to precondition DFT's relaxation, 2 runs (6 atoms): 7 to 12 s each on 4 vCPUs.", "VASP, r²SCAN relaxation, 2 runs (6 atoms, 3 steps): 35 s (5×5×5 k-mesh) and 49 s (500 k-points) on 4 vCPUs (Intel Xeon).", "VASP, r²SCAN single point with band energies (6 atoms, 256 k-points, bands at 75 k-points): 37 s on 4 vCPUs (Intel Xeon).", "Together these used 10 vCPU-minutes."]}}